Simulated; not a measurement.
{"film": "Al3Ta", "face": "Al₃Ta(110)", "precursor": "Ta(CH3O)5", "co_reactants": ["AlH3(N(CH3)3)"], "about": "A calculated cycle of thermal atomic layer deposition (ALD), in growth on one face of the film itself, so it says nothing of nucleation on another material. Its values are calculated, and use a measurement only where they say so. The precursor and the process may never have been tried, and volatility wasn't calculated. * marks an adsorbed species, (g) a gas and (s) a solid. Formulas show which atoms are joined, and no multiple bonds.", "caveat": "In rev-vdW-DF2's tests of this slab with Cl, CO and an adatom, a finer k-mesh than the energies' moved an energy of adsorption by up to 0.01 eV (0.7%), a wider cell (where the site was the same) by 0.01 eV (0.6%), and more held layers by 0.04 eV (2.3%), where the percentages are of those energies' mean size.", "series": ["Thermal ALD on Al₃Ta(110) with AlH3(N(CH3)3), in which the metal's precursor changes", "Thermal ALD on Al₃Ta(110) from Ta(CH3O)5, in which the co-reactant changes", "Thermal ALD from Ta(CH3O)5 and AlH3(N(CH3)3), in which the film or its face changes"], "conditions": "Single Ta(CH3O)5 units are in equilibrium with larger molecules, which are taken to land as such units with no barrier.", "method": {"slab": "The slab was cut from the crystal at rev-vdW-DF2's lattice (a = 3.846, c = 8.550 Å), and is 8.1 Å thick, with its lowest 57% of atoms held and Al outermost. In rev-vdW-DF2 it had the lowest surface energy of 23 endings of 9 low-index faces that aren't polar, each in its smallest cell, at chemical potentials midway between those of the film's equilibria with its two neighbouring solids.", "dft": "Plane-wave PAW DFT in our DFT code. Each adsorbed fragment and each step was calculated alone on a slab about 11 to 14 Å wide. Learned potentials proposed poses and paths, and rev-vdW-DF2 gave the structures and the adsorbates' harmonic vibrations. r²SCAN+rVV10, optB88-vdW and RPBE are single points on those. optB88-vdW is close kin to rev-vdW-DF2, so their agreement shows little. RPBE has no dispersion, and can leave a molecule unbound on those structures, which acts as a false barrier to its landing, so its kinetics means little for bulky precursors.", "network": "The steps were listed by rule: the loss of each ligand, the scissions of small fragments, chosen transfers of H and of ligands, and the ways to volatile products. A step outside that list may be faster. A metal complex or silane that any of our cycles doses is taken only in the pose in which it lands, even where a step makes it on the face. Some have a form that is lower by 0.2 to about 2 eV, so such a step can be far too slow. A larger ligand breaks down only by the one or two routes that a rough search with the learned potential PET-MAD found easiest, and takes H in one order. That choice matters: for one Ru precursor, adding other cycles' carbon fragments cut the growth 7 to 600 times, and the precursor's own deposition thousands of times. The co-reactant by itself runs on all this cycle's steps, which depend on the precursor's ligands, so its own deposit, and whether growth counts as self-limited, can differ greatly between cycles on one face.", "rates": "Harmonic transition-state theory, on the adsorbates' own modes less a saddle's lowest, with those under 50 cm⁻¹ raised to that, and ideal gases with their full entropy. There's no tunnelling, and equivalent paths count once. Diffusion and a molecule's landing in its adsorbed state are assumed to have no barrier. An atom joins or leaves a solid, with no barrier, as a bare adatom. On a flat face a lone one usually lies well above the solid, so the last ligand may leave more easily at a real step or island. A metal atom can also do so with one of the face's O, as at a kink, and in a further run with one halogen. Either can give etching, which may or may not be real. Where DFT's layers of a compound film's own elements, or of Al or Zn, gather into islands, atoms also pass straight between those and the solids, which can speed etching as well as growth, though a step's values are a lone adatom's. Other atoms first have to leave theirs.", "simulation": "Our own mean-field rate equations, with 15 sites a nm² and nothing fitted to measurements, ran from the clean face for up to 100 cycles. Residues can go on building up for thousands, so even a growth that isn't marked as still changing may later fall, or stop. By-products never return, one with a metal, Si or B but no C or H leaves no faster than its vapour pressure in that functional allows (where it isn't also a reactant, and the calculated solids and 100 Pa of O2 can make it up; RPBE's is often many powers of ten above the others', and can give false etching), and the face keeps its structure. In a cycle, residues stay on top and block the face, and a solid that their chemical potentials favour is only noted. The precursor was also run by itself, on the steps that all its cycles on this face share, and once more with its metal's carbides, nitrides, oxides and phosphides free to grow and one atomic layer of the film within reach. Any carbon of its own can also become graphite, with no barrier, in a third such run, and in no other. In those three its own O, and its N except on a nitride, are crowded as its other fragments are. No other solid has a surface of its own, so the model can miss the growth of an oxide that ends a real window. The cycles ended sooner only where they repeated exactly, or were very slow to integrate. Any others are marked as still changing if their deposit varied by over 5% plus 0.005 atoms a nm² in the last 30, unless they swing. A swing's mean can depend on the time steps. The metal and each calculated compound of the film's two elements can grow, with no barrier to nucleation or to mixing, though a bare metal atom reaches a compound only through its pure solid, and one atomic layer of the earlier film can react in each cycle, or in the whole of a reactant's run by itself. Many windows rest on that depth. Bare foreign adatoms that are under 1e-20 a site name no solid, unless the face also holds islands of them, or bare carbon chains.", "crowding": "A fragment's binding weakens as in DFT's layers of it, or of one with the same two or more atoms other than H, and steeply beyond the densest, which a small cell can make too sharp for a large ligand. Any other, and NH3, is raised by the layer's spreading pressure times its van der Waals footprint, and if it's volatile by at most its binding. Any attraction in DFT's layers is left out, unless single atoms gather into islands. A gas with a calculated vapour pressure counts as volatile above 1e-4 Pa, a sharp switch that can itself start or stop the growth. Only this cycle's own layers lend their curves, so another cycle on this face may crowd the same fragment differently. A molecule that may lie on top of the layer takes almost no room, so one that evaporates slowly can pile up past a layer. A metal complex's saddle is raised as its reactants are, and any other by the mean of its two sides. There are no hydrogen bonds between unlike species, so NH3 and H2O are hindered too much. In 5678 of our rev-vdW-DF2 calculations of a fragment or a saddle in a layer of another, made after this rule was chosen, the mean rise was 0.52 eV, and 0.80 eV by this rule, whose mean error was 0.50 eV (77% of the rises' mean size). 40% of those layers were of O, CO, Cl or F, and 75% on pure metals. A full layer can jam, since a step's products need their whole size in it, which can give a false lack of growth. Growth can be very sensitive to those sizes: making one residue 7% smaller cut one cycle's a hundredfold, and giving fragments that differ only in H their own sizes, in place of one, moved some onsets by over 200 K, in several functionals alike. The model also assumes that H crowds only H, that bare metal atoms crowd only each other, that a co-reactant's own O, N, halogen, Si, B, Al or Zn species crowd only each other (but for O beside a halide or oxide precursor), and that all the rest crowd each other. In DFT's layers those groups do crowd each other. The assumption stands in for a real layer's defects and for reactions on top of it, so the groups' amounts can add up to more than a real face holds. One further run has a single group. Where a layer was calculated in two cells, and its lone fragment binds more strongly in the wider one than in the narrower, that gain is left out, as is any smaller repulsion. Once off its Al, the alane's amine is crowded with the precursor's residues, on its own layer's curve, but is raised by at most its binding."}, "checks_against_measurements": ["This model missed our pass mark against published processes (70% of each outcome right, and temperatures within 50 K, better than guessing their median and 75% in order). So did an earlier version, whose cases guided its changes. It ran at its own doses, on flat faces, and is fitted to no case, but wasn't built blind to any. Growth counted, self-limited or not, at any temperature that the paper tried, unless one foreign solid stayed favoured. The figures are rev-vdW-DF2's. Its new cases are too few for a pass. Of 6 processes that grew the metal, it grew it in 3, but all of those are just old cases with one more dose. In 6 that grew an oxide or a nitride, it grew no metal, but nothing else either. For 7 precursors, its temperatures of decomposition were a mean 219 K from the published ones (42% of the absolute temperature; +162 K with its sign), or 120 K (23%; +40 K) if their carbon can become graphite, against 85 K for guessing their median. Many of the published ones are only upper bounds, and one is disputed. On the old cases, which are no test of the changes, it grew the metal in 19 of the 24 that did (RPBE in 4, and rev-vdW-DF2 in 2 if every adsorbate crowds every other), and wrongly in 3 of the 11 that didn't. It was off by 78 K (16%; +58 K) in 18 lowest reported temperatures of growth, against 47 K for guessing, and by 267 K (50%; +255 K) in 8 of decomposition, or 126 K (24%; +37 K) with graphite, against 86 K. Temperatures outside 50 to 650 °C count as those ends, and without graphite 9 of the 15 precursors didn't decompose below 650 °C. Most of the processes that grew the metal burn the ligands of Ru, Rh or Ir, and none confirms the model's growth from a chloride, or of a silicide or an aluminide.", "Against the tabulated enthalpies of 26 whole reactions of 12 precursors (halides, carbonyls and RuO₄), for each molecule of precursor, the mean absolute error was 1.57 eV (47% of the mean size) in rev-vdW-DF2, 1.59 (47%) in r²SCAN+rVV10, 1.94 (57%) in optB88-vdW and 1.76 (52%) in RPBE. Every one was too far uphill in every method, so the methods' spread doesn't show this error. VASP repeated three of them in all but RPBE, and was a further 0.05 to 0.36 eV uphill (2% to 13% of the error). In rev-vdW-DF2, 93 differences between them of over 0.3 eV (5.1 on average) were 15% off, and 95% had the right sign. So rev-vdW-DF2 missed our pass mark (0.5 eV and 15%). For 3 that burn two precursors' ligands, the mean absolute error was 5.53 eV (8.9% of the mean size) in rev-vdW-DF2, 4.46 (7.1%) in r²SCAN+rVV10, 5.67 (9.1%) in optB88-vdW and 4.88 (7.8%) in RPBE. So rev-vdW-DF2 missed our pass mark (the same).", "Against 15 barriers of small molecules on Ru, Rh, Ir and NiAl, derived from measurements (three are those of functionals that match molecular beams, one of them RPBE), the mean absolute error was 0.41 eV (46% of the mean size) in rev-vdW-DF2, 0.50 (55%) in r²SCAN+rVV10, 0.35 (39%) in optB88-vdW and 0.16 (18%) in RPBE. On average rev-vdW-DF2 put the 7 from the gas 0.56 eV (77%) too low, the 5 splittings on the surface 0.29 eV (31%) too low and the 3 recombinations 0.28 eV (22%) too high. In rev-vdW-DF2, 29 differences between them of over 0.2 eV (0.87 on average) were 58% off, and 86% had the right sign. So rev-vdW-DF2 missed our pass mark (0.2 eV and 25%, with differences under 50% off and 85% right in sign). RPBE met it. Trends between faces are barely tested. No measured case had a halogen, a precursor or a large ligand, or was on Mo or a silicide.", "Against 9 binding energies of H, O and small molecules on Ru, Rh and Ir, derived from measurements, the mean absolute error was 0.33 eV (29% of the mean size) in rev-vdW-DF2, 0.49 (43%) in r²SCAN+rVV10, 0.33 (29%) in optB88-vdW and 0.29 (25%) in RPBE. In rev-vdW-DF2, all of them were too strong. RPBE's error is mostly that of NH₃ and two alkanes, which it binds too weakly or not at all. So rev-vdW-DF2 missed our pass mark (0.2 eV and 25%, with differences under 50% off and 85% right in sign). Trends between faces are barely tested. No measured case had a halogen, a precursor or a large ligand, or was on Mo or a compound."], "this_network": {"fragments": 72, "steps": {"with a saddle": 115, "with no saddle on their lowest proposed path": 1, "with an estimated top": 1, "dropped, since a fragment of theirs falls apart by itself": 1}, "layers": 19}, "how_steps_are_given": "All are for the bare face, and count from reactants that lie apart, so crowding changes them. A rate is the constant times each reactant's coverage, and a landing's is for one site at its dose's pressure. The bonds and the prefactor are rev-vdW-DF2's, and the prefactor goes with the electronic barrier at 300 °C. The lists of fastest steps rank only scissions, chosen transfers and desorption, and not additions or most other reverse steps, which may be faster.", "cycle": {"simulation": "rev-vdW-DF2's at 125 °C", "outcome": "growth, off the film's composition, with solid Al2O3 favoured; the co-reactant by itself, from the clean face, goes on depositing its own metal", "its last cycle's balance for each Ta atom, to two figures, without traces but with side reactions, which an endless supply of gas can make huge": "0.74 [Ta(CH3O)5]2(g) + 24 AlH3(N(CH3)3)(g) → Al3Ta(s) + 5.6 Al(s) + 0.48 Ta(CH3O)5(g) + 5 AlH2(CH3O)(g) + 9.9 AlH3(g) + 24 N(CH3)3(g) + 15 H2(g)", "doubt": "For its gases to leave at 125 °C, the model's crowding has to weaken their binding: Ta(CH3O)5's by at least 1.6 eV. On a real face they may stay, or react in another way.", "route": "One closed route along that cycle's net flows, for one unit of Al3Ta. Others run beside it, so its net reaction needn't be the balance.", "net": {"reaction": "1/2 [Ta(CH3O)5]2(g) + 8 AlH3(N(CH3)3)(g) → Al3Ta(s) + 5 AlH2(CH3O)(g) + 8 N(CH3)3(g) + 7 H2(g)", "electronic energy, and free energy at 200, 300 and 400 °C with each gas at 1 bar, in eV": {"rev-vdW-DF2": [3.86, -4.46, -6.04, -7.62], "r²SCAN+rVV10": [4.68, -3.64, -5.22, -6.8], "optB88-vdW": [4.89, -3.43, -5.01, -6.59], "RPBE": [1.15, -7.17, -8.75, -10.32]}, "agreement": "The functionals agree on the sign at 300 °C, where they differ by up to 3.74 eV, or 60% of its mean size.", "by_other_methods": {"about": "Enthalpy at 298 K, partly from measurement. The gases and the solid's free atoms are in each method, in Gaussians, with rev-vdW-DF2's vibrations. The atoms condense by their elements' measured enthalpies of sublimation (CRC Handbook, 2000), and a compound forms from its elements in rev-vdW-DF2. It has no spin–orbit coupling, whose lowering of a heavy atom would put deposition further downhill. No rate or simulation uses it. Against the tabulated enthalpies of 12 reductions of gaseous halides and oxides by H₂, the mean absolute error was 0.46 eV (20% of the mean size) in ωB97M-V, 0.55 (23%) in ωB97M(2) and 0.35 (15%) in CCSD(T). So ωB97M-V missed our pass mark (0.5 eV and 15%). On the 26 reactions by which the slabs' methods were checked, the mean absolute error was 0.72 eV (21% of the mean size) in ωB97M-V, 0.85 (25%) in ωB97M(2) and 0.32 (9.4%) in CCSD(T). On the 3 that burn ligands, the mean absolute error was 1.68 eV (2.7% of the mean size) in ωB97M-V, 1.68 (2.7%) in ωB97M(2) and 0.32 (2.1%) in CCSD(T) (on the 1 that gave a value). No scored case had Rh or Ir.", "enthalpy_at_25_°C_eV": {"ωB97M-V": 4.2, "ωB97M(2)": 4.78}}}, "doses": [{"dose": "Ta(CH3O)5", "sum": "1/2 [Ta(CH3O)5]2(g) + 5 AlH3* + 3 Al* → Al3Ta(s) + 5 AlH2(CH3O)* + 5/2 H2(g)", "steps": [{"step": "[Ta(CH3O)5]2(g) → 2 Ta(CH3O)5*", "times": "1/2", "rev-vdW-DF2": [-5.34, 0.0, 1.6, -0.9, -2.7], "r²SCAN+rVV10": [-5.89, 0.0, 3.3, 1.3, -0.8], "optB88-vdW": [-5.45, 0.0, 3.2, 0.8, -1.3], "RPBE": [-2.54, 0.0, -11.6, -11.8, -12.0]}, {"step": "Ta(CH3O)5* → Ta(CH3O)4* + CH3O*", "note": "Its lowest proposed path had no saddle. Any further barrier is the height of a pose on that path over the lowest one.", "rev-vdW-DF2": [-0.17, 0.41, 7.0, 7.7, 8.2], "r²SCAN+rVV10": [-0.06, 0.47, 6.3, 7.2, 7.8], "optB88-vdW": [-0.15, 0.41, 7.0, 7.8, 8.3], "RPBE": [-0.06, 0.75, 3.3, 4.7, 5.7], "log10_prefactor": 11.3}, {"step": "Ta(CH3O)4* → Ta(CH3O)3* + CH3O*", "rev-vdW-DF2": [0.37, 1.05, 3.3, 5.3, 6.6], "r²SCAN+rVV10": [0.45, 1.19, 1.8, 4.0, 5.5], "optB88-vdW": [0.36, 1.04, 3.4, 5.3, 6.7], "RPBE": [0.22, 0.64, 7.6, 8.8, 9.6], "bonds_at_the_saddle": "Ta–O 3.21 Å", "log10_prefactor": 14.5}, {"step": "Ta(CH3O)3* → Ta(CH3O)2* + CH3O*", "rev-vdW-DF2": [0.34, 5.7, 7.1, 8.0], "r²SCAN+rVV10": [0.44, 0.87, 4.3, 5.9, 7.0], "optB88-vdW": [0.38, 0.72, 5.9, 7.2, 8.1], "RPBE": [0.09, 0.64, 6.7, 7.9, 8.7], "bonds_at_the_saddle": "Ta–O 3.14 Å", "log10_prefactor": 13.5}, {"step": "Ta(CH3O)2* → Ta(CH3O)* + CH3O*", "rev-vdW-DF2": [0.27, 0.65, 5.5, 6.7, 7.6], "r²SCAN+rVV10": [0.24, 4.6, 6.0, 7.0], "optB88-vdW": [0.24, 0.61, 5.9, 7.1, 7.9], "RPBE": [0.0, 0.75, 4.4, 5.8, 6.8], "bonds_at_the_saddle": "Ta–O 3.03 Å", "log10_prefactor": 12.4}, {"step": "AlH3* → AlH2* + H*", "times": "5", "rev-vdW-DF2": [0.69, 0.69, 6.5, 7.8, 8.8], "r²SCAN+rVV10": [0.76, 0.76, 5.8, 7.2, 8.2], "optB88-vdW": [0.72, 0.72, 6.2, 7.6, 8.6], "RPBE": [0.68, 0.68, 6.6, 7.9, 8.8], "bonds_at_the_saddle": "Al–H 2.68 Å", "log10_prefactor": 13.9}, {"step": "Ta(CH3O)* → Ta* + CH3O*", "rev-vdW-DF2": [0.57, 1.0, 1.3, 3.1, 4.4], "r²SCAN+rVV10": [0.8, 1.25, -1.4, 0.9, 2.5], "optB88-vdW": [0.54, 0.96, 1.7, 3.4, 4.7], "RPBE": [0.89, 1.33, -2.2, 0.3, 2.0], "bonds_at_the_saddle": "Ta–O 2.81 Å", "log10_prefactor": 11.9}, {"step": "AlH2* + CH3O* → AlH2(CH3O)*", "times": "5", "rev-vdW-DF2": [-0.66, 0.0, 13.0, 13.1, 13.1], "r²SCAN+rVV10": [-0.72, 0.0, 13.0, 13.1, 13.1], "optB88-vdW": [-0.68, 0.0, 13.0, 13.1, 13.1], "RPBE": [-0.66, 0.0, 13.0, 13.1, 13.1], "bonds_at_the_saddle": "Al–O 2.34 Å", "log10_prefactor": 13.1}, {"step": "2 H* → H2*", "times": "5/2", "rev-vdW-DF2": [-0.18, 0.82, 4.8, 6.3, 7.4], "r²SCAN+rVV10": [-0.15, 0.85, 4.4, 6.0, 7.1], "optB88-vdW": [-0.17, 0.86, 4.4, 5.9, 7.1], "RPBE": [-0.28, 0.8, 5.0, 6.5, 7.5], "bonds_at_the_saddle": "H–H 1.22 Å", "log10_prefactor": 13.5}, {"step": "H2* → H2(g)", "times": "5/2", "rev-vdW-DF2": [0.06, 0.06, 11.6, 11.5, 11.5], "r²SCAN+rVV10": [0.05, 0.05, 11.6, 11.5, 11.5], "optB88-vdW": [0.07, 0.07, 11.5, 11.4, 11.4], "RPBE": [-0.01, 0.0, 12.3, 12.1, 12.0], "log10_prefactor": 12.0}, {"step": "Ta* → Ta(s)", "reaction_energy_eV": {"rev-vdW-DF2": -2.2, "r²SCAN+rVV10": -2.41, "optB88-vdW": -2.14, "RPBE": -2.03}}, {"step": "1/3 Ta(s) + Al* → 1/3 Al3Ta(s)", "times": "3", "reaction_energy_eV": {"rev-vdW-DF2": -0.67, "r²SCAN+rVV10": -0.83, "optB88-vdW": -0.65, "RPBE": -0.67}}]}, {"dose": "AlH3(N(CH3)3)", "sum": "8 AlH3(N(CH3)3)(g) + 5 AlH2(CH3O)* → 5 AlH2(CH3O)(g) + 5 AlH3* + 3 Al* + 8 N(CH3)3(g) + 9/2 H2(g)", "steps": [{"step": "AlH3(N(CH3)3)(g) → AlH3(N(CH3)3)*", "times": "8", "rev-vdW-DF2": [-1.6, 0.0, 4.9, 4.9, 4.9], "r²SCAN+rVV10": [-1.83, 0.0, 4.9, 4.9, 4.9], "optB88-vdW": [-1.53, 0.0, 4.9, 4.9, 4.9], "RPBE": [-0.76, 0.0, 4.9, 4.9, 4.9]}, {"step": "AlH3(N(CH3)3)* → AlH3* + N(CH3)3*", "times": "8", "rev-vdW-DF2": [-0.23, 0.57, 7.3, 8.3, 9.1], "r²SCAN+rVV10": [-0.2, 0.7, 6.0, 7.3, 8.1], "optB88-vdW": [-0.26, 0.55, 7.6, 8.6, 9.3], "RPBE": [-0.22, 0.46, 8.5, 9.3, 9.9], "bonds_at_the_saddle": "Al–N 2.75 Å", "log10_prefactor": 13.4}, {"step": "N(CH3)3* → N(CH3)3(g)", "times": "8", "rev-vdW-DF2": [1.08, 1.08, 6.1, 7.9, 9.1], "r²SCAN+rVV10": [1.17, 1.17, 5.2, 7.2, 8.5], "optB88-vdW": [1.14, 1.14, 5.6, 7.4, 8.7], "RPBE": [0.29, 0.29, 13.0, 13.1, 13.1], "log10_prefactor": 17.4}, {"step": "AlH2(CH3O)* → AlH2(CH3O)(g)", "times": "5", "rev-vdW-DF2": [2.49, 2.49, -8.0, -3.6, -0.5], "r²SCAN+rVV10": [2.78, 2.78, -11.1, -6.1, -2.6], "optB88-vdW": [2.46, 2.46, -7.8, -3.4, -0.3], "RPBE": [1.84, 1.84, -1.1, 2.1, 4.4], "log10_prefactor": 18.3}, {"step": "AlH3* → AlH2* + H*", "times": "3", "values": "as above"}, {"step": "AlH2* → AlH* + H*", "times": "3", "rev-vdW-DF2": [0.62, 0.62, 6.8, 7.9, 8.8], "r²SCAN+rVV10": [0.78, 0.78, 5.2, 6.6, 7.6], "optB88-vdW": [0.63, 0.63, 6.7, 7.9, 8.7], "RPBE": [0.61, 0.61, 6.9, 8.0, 8.8], "bonds_at_the_saddle": "Al–H 2.34 Å", "log10_prefactor": 13.4}, {"step": "AlH* → Al* + H*", "times": "3", "rev-vdW-DF2": [-0.11, 0.04, 12.8, 12.8, 12.9], "r²SCAN+rVV10": [-0.16, 0.06, 12.5, 12.6, 12.7], "optB88-vdW": [-0.1, 0.03, 12.8, 12.9, 12.9], "RPBE": [-0.13, 0.03, 12.8, 12.9, 12.9], "bonds_at_the_saddle": "Al–H 2.36 Å", "log10_prefactor": 13.2}, {"step": "2 H* → H2*", "times": "9/2", "values": "as above"}, {"step": "H2* → H2(g)", "times": "9/2", "values": "as above"}]}]}, "competing_reactions": {"fastest_steps_of_each_reactant_and_ligand": {"Ta(CH3O)5*": [{"step": "Ta(CH3O)5* → Ta(CH3O)4* + CH3O*", "values": "as above"}, {"step": "Ta(CH3O)5* + H* → Ta(CH3O)4* + CH3OH*", "rev-vdW-DF2": [0.65, 1.67, -4.0, -0.9, 1.2], "r²SCAN+rVV10": [1.83, -5.6, -2.3, 0.0], "optB88-vdW": [0.75, 1.78, -5.0, -1.8, 0.5], "RPBE": [0.6, 1.83, -5.6, -2.3, 0.1], "bonds_at_the_saddle": "Ta–O 3.76 Å, O–H 1.35 Å", "log10_prefactor": 13.8}, {"step": "Ta(CH3O)5* → Ta(CH3O)5(g)", "rev-vdW-DF2": [3.4, 3.4, -14.8, -8.7, -4.4], "r²SCAN+rVV10": [3.8, 3.8, -19.1, -12.2, -7.4], "optB88-vdW": [3.54, 3.54, -16.4, -10.0, -5.5], "RPBE": [1.38, 1.38, 6.7, 9.0, 10.7], "log10_prefactor": 21.1}], "AlH3(N(CH3)3)*": [{"step": "AlH3(N(CH3)3)* → AlH2(N(CH3)3)* + H*", "rev-vdW-DF2": [0.34, 0.34, 9.8, 10.5, 11.0], "r²SCAN+rVV10": [0.35, 0.35, 9.7, 10.4, 10.9], "optB88-vdW": [0.36, 0.36, 9.6, 10.3, 10.8], "RPBE": [0.3, 0.3, 10.2, 10.8, 11.3], "bonds_at_the_saddle": "Al–H 2.75 Å", "log10_prefactor": 13.5}, {"step": "AlH3(N(CH3)3)* → AlH3* + N(CH3)3*", "values": "as above"}, {"step": "AlH3(N(CH3)3)* → AlH3(N(CH3)3)(g)", "rev-vdW-DF2": [1.6, 1.6, 1.2, 4.1, 6.1], "r²SCAN+rVV10": [1.83, 1.83, -1.2, 2.1, 4.4], "optB88-vdW": [1.53, 1.53, 2.0, 4.7, 6.6], "RPBE": [0.76, 0.76, 10.2, 11.5, 12.4], "log10_prefactor": 18.2}], "CH3O*": [{"step": "CH3O* → CH3* + O*", "rev-vdW-DF2": [-0.79, 1.54, -1.3, 1.4, 3.3], "r²SCAN+rVV10": [-0.79, 1.52, -1.2, 1.5, 3.4], "optB88-vdW": [-0.89, 1.45, -0.4, 2.1, 3.9], "RPBE": [-0.74, 1.53, -1.3, 1.4, 3.3], "bonds_at_the_saddle": "C–O 2.21 Å", "log10_prefactor": 14.9}, {"step": "CH3O* → HCHO* + H*", "rev-vdW-DF2": [1.21, 1.88, -6.5, -3.3, -1.0], "r²SCAN+rVV10": [1.3, 1.95, -7.2, -3.9, -1.5], "optB88-vdW": [1.22, 1.97, -7.4, -4.0, -1.6], "RPBE": [1.45, 2.13, -9.1, -5.4, -2.9], "bonds_at_the_saddle": "C–H 1.49 Å", "log10_prefactor": 13.3}], "N(CH3)3*": [{"step": "N(CH3)3* → N(CH3)3(g)", "values": "as above"}, {"step": "N(CH3)3* → CH3N(CH2)CH3* + H*", "rev-vdW-DF2": [0.32, 1.51, -1.8, 0.7, 2.5], "r²SCAN+rVV10": [0.39, 1.55, -2.3, 0.3, 2.2], "optB88-vdW": [0.28, 1.57, -2.4, 0.2, 2.1], "RPBE": [0.43, 1.65, -3.3, -0.5, 1.5], "bonds_at_the_saddle": "C–H 1.50 Å", "log10_prefactor": 14.0}]}, "the_precursor_alone": {"gases_given_off_less_taken_up_per_nm2": {"CH3(g)": 20, "Ta(CH3O)5(g)": -4.3, "H2(g)": 1.1, "C2H2(g)": 0.61, "CH4(g)": 0.14, "CH3OH(g)": 0.036}, "left_on_each_nm2": {"O*": 22, "Al*": 0.23}, "one_of_its_routes": "1/5 Al3Ta(s) + Ta(CH3O)5(g) → 3/5 Ta2Al(s) + 5 CH3(g) + 5 O*", "steps": [{"step": "Ta(CH3O)5(g) → Ta(CH3O)5*", "rev-vdW-DF2": [-3.4, 0.0, 3.6, 3.6, 3.6], "r²SCAN+rVV10": [-3.8, 0.0, 3.1, 3.6, 3.6], "optB88-vdW": [-3.54, 0.0, 3.4, 3.6, 3.6], "RPBE": [-1.38, 0.0, 3.6, 3.6, 3.6]}, {"step": "Ta(CH3O)5* → Ta(CH3O)4* + CH3O*", "values": "as above"}, {"step": "Ta(CH3O)4* → Ta(CH3O)3* + CH3O*", "values": "as above"}, {"step": "Ta(CH3O)3* → Ta(CH3O)2* + CH3O*", "values": "as above"}, {"step": "Ta(CH3O)2* → Ta(CH3O)* + CH3O*", "values": "as above"}, {"step": "Ta(CH3O)* → Ta* + CH3O*", "values": "as above"}, {"step": "CH3O* → CH3* + O*", "times": "5", "values": "as above"}, {"step": "CH3* → CH3(g)", "times": "5", "rev-vdW-DF2": [2.13, 2.13, -6.2, -2.5, 0.1], "r²SCAN+rVV10": [1.94, 1.94, -4.2, -0.8, 1.5], "optB88-vdW": [2.14, 2.14, -6.3, -2.6, 0.0], "RPBE": [1.8, 1.8, -2.7, 0.4, 2.6], "log10_prefactor": 16.2}, {"step": "Ta* → Ta(s)", "values": "as above"}, {"step": "2/5 Al3Ta(s) → 1/5 Ta2Al(s) + Al*", "times": "1/2", "reaction_energy_eV": {"rev-vdW-DF2": 0.61, "r²SCAN+rVV10": 0.75, "optB88-vdW": 0.59, "RPBE": 0.6}}, {"step": "2 Ta(s) + Al* → Ta2Al(s)", "times": "1/2", "reaction_energy_eV": {"rev-vdW-DF2": -0.96, "r²SCAN+rVV10": -1.23, "optB88-vdW": -0.92, "RPBE": -1.01}}]}, "by_thermodynamics": {"about": "Each reactant's most favourable overall reaction by itself or with the film, whatever its rate, among the calculated solids and this network's gases, by rev-vdW-DF2's free energy at 300 °C.", "Ta(CH3O)5": {"reaction": "2 Al3Ta(s) + Ta(CH3O)5(g) → 5/3 Al2O3(s) + 2/3 Al4C3(s) + 3 TaC(s) + 15/2 H2(g)", "electronic energy, and free energy at 200, 300 and 400 °C with each gas at 1 bar, in eV": {"rev-vdW-DF2": [-13.99, -18.22, -18.75, -19.29], "r²SCAN+rVV10": [-14.69, -18.92, -19.45, -19.99], "optB88-vdW": [-15.02, -19.25, -19.78, -20.33], "RPBE": [-9.4, -13.63, -14.15, -14.7]}, "agreement": "The functionals agree on the sign at 300 °C, where they differ by up to 5.63 eV, or 31% of its mean size."}, "AlH3(N(CH3)3)": {"reaction": "12/13 Al3Ta(s) + AlH3(N(CH3)3)(g) → 9/13 Al4C3(s) + AlN(s) + 12/13 TaC(s) + 6 H2(g)", "electronic energy, and free energy at 200, 300 and 400 °C with each gas at 1 bar, in eV": {"rev-vdW-DF2": [-2.83, -6.45, -6.98, -7.53], "r²SCAN+rVV10": [-2.88, -6.49, -7.02, -7.57], "optB88-vdW": [-3.27, -6.88, -7.42, -7.97], "RPBE": [-1.43, -5.05, -5.58, -6.13]}, "agreement": "The functionals agree on the sign at 300 °C, where they differ by up to 1.84 eV, or 27% of its mean size."}}, "decomposition_in_the_gas": {"method": "Single points in Gaussian bases in our DFT code, on PBE0-D3(BJ) structures, for the single steps that a search with the learned potential OrbMol-v2 found likeliest. Saddles have transition-state theory's rates, and bonds that break without one a ceiling, from rejoining at every collision. Surfaces, chains and routes of several steps aren't counted, and can be far faster. Against 5 measured rates of silanes' and aluminium alkyls' eliminations at high pressure, the rates were off by a mean factor of 18.1 in ωB97M-V, 19.8 in PBE0-D3(BJ) and 86.0 in r²SCAN-D4. So ωB97M-V missed our pass mark (tenfold, with differences under 50% off and 85% right in sign). No transition metal's rate was checked, nor the slowing at low pressure. These rates aren't in the simulation.", "Ta(CH3O)5": {"fastest_at_400_°C": "Ta(CH3O)5 → Ta(CH3O)3(HCHO) + CH3OH", "doubts": ["Some of these results are doubtful; see the notes after them."], "log10 of the calculated channels' forward rate per second at 200, 300 and 400 °C": {"ωB97M-V": [-10.2, -5.4, -2.7], "PBE0-D3(BJ)": [-8.1, -4.4, -1.9], "r²SCAN-D4": [-7.9, -4.2, -1.7], "ωB97M(2)": [-10.1, -5.1, -2.4], "CCSD(T)": [-10.1, -5.3, -2.6]}, "notes_on_the_results": {"doubts": ["The total lacks Ta(CH3O)5 → TaH(CH3O)4 + HCHO, which has no rate but may be faster.", "The splitting of Ta2(CH3O)10 isn't counted as decomposition. The total lacks their reactions with each other, and the oligomers' own channels."]}}, "AlH3(N(CH3)3)": {"fastest_at_400_°C": "AlH3(N(CH3)3) → AlH3 + N(CH3)3", "log10 of a ceiling on the calculated channels' forward rate per second at 200, 300 and 400 °C": {"ωB97M-V": [2.3, 4.2, 5.3], "PBE0-D3(BJ)": [2.3, 4.2, 5.3], "r²SCAN-D4": [2.0, 4.1, 5.2], "ωB97M(2)": [2.2, 4.2, 5.3], "CCSD(T)": [2.1, 4.1, 5.3]}}}}, "simulated_growth": {"about": "Simulated every 25 °C. Growth is the metal's atoms a nm² in the last cycle, and counts from 0.15. It's unlimited, as in chemical vapour deposition, if it's over 30 or if a dose of the precursor by itself still deposits over a quarter as much after 200 to 1,900 s of it, on the shared steps, which lack any traps or routes that this cycle's add. That deposit may then still be changing, by tenfold or more. What one reactant deposits otherwise is named at about that share, and etching is a net loss of the metal. Such rates assume an endless supply of gas. Self-limited growth needn't be saturated, since the cycle may clear the residues that stop a reactant by itself. A window is where growth is self-limited, the metal's share of the deposit is within 9 at.% of the film's, the precursor doesn't go on depositing with its residues, and no foreign solid is named. One is named only if it's favoured at the end of every dose (in unlimited growth, of the precursor's), among the elements and the incomplete set of compounds, nearly all binary, that were calculated. The face also has to hold over one atom a nm² of each of its foreign elements, even if only in whole ligands, so a solid may be favoured within a window too. Of several, the one that gains most for each of its atoms is named, though another may be more stable. All four functionals put every checked deposition from a halide, a carbonyl or RuO4 too far uphill, by about half of its enthalpy's mean size, so a lack of growth, or etching, may be false even where they agree.", "doubt": "The precursor's carbon has no sink in the model's main runs, so any that stays shuts the face, and limits the growth by assumption. A lack of deposition by the precursor alone, or a window's upper end, is therefore no sign that it's stable. In the other limit, if its carbon can also become graphite with no barrier, which may be too easy, the precursor alone still stops up to 650 °C in rev-vdW-DF2. Other residues, or fragments that don't reach bare C, can still shut the face, so that is no sign of stability either. No calculated solid limits how fast AlH3 can leave, so that volatility is assumed. Near or below the simulated amounts of H* and O*, DFT's layers rebuild the face or react, so their saturation is unsure, and a real face may go on reacting.", "rev-vdW-DF2": {"outcomes": {"50 to 75 °C": "no growth of Al3Ta, with solid Al2O3 favoured", "100 °C": "no growth of Al3Ta, with solid Al2O3 favoured; the co-reactant by itself, from the clean face, goes on depositing its own metal", "125 to 150 °C": "growth, off the film's composition, with solid Al2O3 favoured; the co-reactant by itself, from the clean face, goes on depositing its own metal", "175 to 225 °C": "the cycles deposit an excess of the co-reactant's metal, off the film's composition, with solid Al2O3 favoured; the co-reactant by itself, from the clean face, goes on depositing its own metal", "250 to 375 °C": "the cycles deposit an excess of the co-reactant's metal, with solid Al2O3 favoured; the co-reactant by itself, from the clean face, goes on depositing its own metal", "400 to 500 °C": "the cycles deposit an excess of the co-reactant's metal, off the film's composition, with solid Al2O3 favoured; the co-reactant by itself, from the clean face, goes on depositing its own metal", "525 to 625 °C": "the cycles deposit an excess of the co-reactant's metal, off the film's composition; a dose converts or removes nearly all of the main solid within reach, so the amounts may depend on that assumed depth; the co-reactant by itself, from the clean face, goes on depositing its own metal", "650 °C": "the cycles deposit an excess of the co-reactant's metal, off the film's composition; the co-reactant by itself, from the clean face, goes on depositing its own metal"}, "°C": [150, 200, 250, 300, 350], "Ta in a cycle": [0.11, 1.0, 1.2, 0.013, 0, 0.011, 0.46], "Ta from the precursor alone, with no sink for its carbon": [0, 0, 0, 0, 0, 0, 0], "Ta from the precursor alone, if its residues can form solids, and its carbon graphite, with no barrier": [0, 0, 0, 0.012, 0, 0, 0], "still_changing_in_the_last_cycle": "225 to 250 °C", "C left in broken ligands by its first dose": [0, 0, 0, 0.073, 0.1, 0, 0], "at_100_°C_where_the_cycles_give_no_growth": {"left_on_each_nm2": {"Al*": 17, "H*": 13, "AlH3*": 3.9, "Ta(CH3O)4*": 1.8}, "most_limiting_step": "AlH2(CH3O)* → AlH2(CH3O)(g), in the dose and purge of AlH3(N(CH3)3). Its barrier on the bare face is 2.49 eV. Made ten times faster both ways, it raises the growth a few cycles later from 0.11 to 0.26, the most of 13 tried that pile up no residue. Over the last 20 of 200 more cycles the mean growth is 0.26 with that haste, and 0.11 without."}}, "r²SCAN+rVV10": {"outcomes": {"50 to 100 °C": "no growth of Al3Ta, with solid Al2O3 favoured", "125 °C": "no growth of Al3Ta, with solid Al2O3 favoured; the co-reactant by itself, from the clean face, goes on depositing its own metal", "150 °C": "the cycles deposit an excess of the co-reactant's metal, with solid Al2O3 favoured; the co-reactant by itself, from the clean face, goes on depositing its own metal", "175 °C": "growth, off the film's composition, with solid Al2O3 favoured; the co-reactant by itself, from the clean face, goes on depositing its own metal", "200 to 250 °C": "the cycles deposit an excess of the co-reactant's metal, off the film's composition, with solid Al2O3 favoured; the co-reactant by itself, from the clean face, goes on depositing its own metal", "275 to 425 °C": "the cycles deposit an excess of the co-reactant's metal, with solid Al2O3 favoured; the co-reactant by itself, from the clean face, goes on depositing its own metal", "450 to 525 °C": "the cycles deposit an excess of the co-reactant's metal, off the film's composition, with solid Al2O3 favoured; the co-reactant by itself, from the clean face, goes on depositing its own metal", "550 to 650 °C": "the cycles deposit an excess of the co-reactant's metal, off the film's composition; the co-reactant by itself, from the clean face, goes on depositing its own metal"}, "°C": [150, 200, 250, 300, 350], "Ta in a cycle": [0, 0.061, 0.44, 0, 0, 0.02], "Ta from the precursor alone, with no sink for its carbon": [0, 0, 0, 0.0065, 0, 0, 0], "Ta from the precursor alone, if its residues can form solids, and its carbon graphite, with no barrier": [0, 0, 0, 0.0065, 0, 0, 0], "atoms from AlH3(N(CH3)3) alone, in one dose after a long exposure of the clean face": [0, 1.5, 48, 910, 11000, 79000, 380000], "still_changing_in_the_last_cycle": "250 °C", "C left in broken ligands by its first dose": [0, 0, 0, 0, 0, 0, 0], "at_125_°C_where_the_cycles_give_no_growth": {"left_on_each_nm2": {"Al*": 15, "H*": 13, "AlH3*": 4.7, "Ta(CH3O)*": 2.0}}}, "optB88-vdW": {"outcomes": {"50 to 75 °C": "no growth of Al3Ta, with solid Al2O3 favoured", "100 °C": "no growth of Al3Ta, with solid Al2O3 favoured; the co-reactant by itself, from the clean face, goes on depositing its own metal", "125 °C": "growth, with solid Al2O3 favoured; the co-reactant by itself, from the clean face, goes on depositing its own metal", "150 °C": "growth, off the film's composition, with solid Al2O3 favoured; the co-reactant by itself, from the clean face, goes on depositing its own metal", "175 to 250 °C": "the cycles deposit an excess of the co-reactant's metal, off the film's composition, with solid Al2O3 favoured; the co-reactant by itself, from the clean face, goes on depositing its own metal", "275 to 475 °C": "the cycles deposit an excess of the co-reactant's metal, with solid Al2O3 favoured; the co-reactant by itself, from the clean face, goes on depositing its own metal", "500 to 650 °C": "the cycles deposit an excess of the co-reactant's metal, off the film's composition, with solid Al2O3 favoured; the co-reactant by itself, from the clean face, goes on depositing its own metal"}, "°C": [150, 200, 250, 300, 350], "Ta in a cycle": [0.11, 1.1, 1.4, 0.18, 0, 0, 0], "Ta from the precursor alone, with no sink for its carbon": [0, 0, 0, 0, 0, 0, 0], "Ta from the precursor alone, if its residues can form solids, and its carbon graphite, with no barrier": [0, 0, 0, 0, 0, 0, 0], "atoms from AlH3(N(CH3)3) alone, in one dose after a long exposure of the clean face": [0.22, 13, 280, 3000, 21000, 91000], "still_changing_in_the_last_cycle": "50 and 225 °C", "C left in broken ligands by its first dose": [0, 0, 0.012, 0.09, 0.99, 0.0056, 0], "at_100_°C_where_the_cycles_give_no_growth": {"left_on_each_nm2": {"H*": 13, "AlH3*": 2.3, "AlH2(CH3O)*": 2.2, "Ta(CH3O)4*": 1.3}, "most_limiting_step": "AlH2(CH3O)* → AlH2(CH3O)(g), in the dose and purge of AlH3(N(CH3)3). Its barrier on the bare face is 2.46 eV. Made ten times faster both ways, it raises the growth a few cycles later from 0.11 to 0.29, the most of 12 tried that pile up no residue. Over the last 20 of 200 more cycles the mean growth is 0.29 with that haste, and 0.11 without."}}, "RPBE": {"outcomes": {"50 to 75 °C": "no growth of Al3Ta, with solid Al2O3 favoured", "100 °C": "no growth of Al3Ta, with solid Al2O3 favoured; the co-reactant by itself, from the clean face, goes on depositing its own metal", "125 to 175 °C": "the cycles deposit an excess of the co-reactant's metal, with solid Al2O3 favoured; the co-reactant by itself, from the clean face, goes on depositing its own metal", "200 °C": "the cycles deposit an excess of the co-reactant's metal, off the film's composition, with solid Al2O3 favoured; the co-reactant by itself, from the clean face, goes on depositing its own metal", "225 to 375 °C": "the cycles deposit an excess of the co-reactant's metal, with solid Al2O3 favoured; the co-reactant by itself, from the clean face, goes on depositing its own metal", "400 to 450 °C": "the cycles deposit an excess of the co-reactant's metal, off the film's composition, with solid Al2O3 favoured; the co-reactant by itself, from the clean face, goes on depositing its own metal", "475 to 575 °C": "the cycles deposit an excess of the co-reactant's metal, off the film's composition; the co-reactant by itself, from the clean face, goes on depositing its own metal", "600 to 650 °C": "the cycles deposit an excess of the co-reactant's metal; the co-reactant by itself, from the clean face, goes on depositing its own metal"}, "°C": [150, 200, 250, 300, 350], "Ta in a cycle": [0, 0.016, 0.23, 0.0066, 0.012, 0.076, 0.18], "Ta from the precursor alone, with no sink for its carbon": [0, 0, 0.016, 0.0074, 0, 0, 0], "Ta from the precursor alone, if its residues can form solids, and its carbon graphite, with no barrier": [0, 0, 0.017, 0.023, 0.0098, 0.0095, 0.0097], "atoms from AlH3(N(CH3)3) alone, in one dose after a long exposure of the clean face": [0.39, 8.3, 3500, 11000, 24000], "still_changing_in_the_last_cycle": "225 °C", "C left in broken ligands by its first dose": [0, 0, 0.23, 0.34, 0, 0, 0], "at_100_°C_where_the_cycles_give_no_growth": {"left_on_each_nm2": {"Al*": 16, "H*": 8.2, "AlH3*": 5.4, "Ta(CH3O)*": 5.0}, "most_limiting_step": "Ta(CH3O)* → Ta* + CH3O*, in the dose and purge of AlH3(N(CH3)3). Its barrier on the bare face is 1.33 eV. Made ten times faster both ways, it raises the growth a few cycles later from 0.00013 to 0.0013, the most of 15 tried that pile up no residue. Over the last 20 of 200 more cycles the mean growth is 0.0013 with that haste, and 0.00013 without. It makes a bare adatom, which real growth may not need."}}, "rev-vdW-DF2, if every adsorbate crowds every other": {"50 to 100 °C": "no growth of Al3Ta", "125 °C": "self-limited growth, off the film's composition", "150 °C": "growth; the co-reactant by itself, from the clean face, goes on depositing its own metal", "175 to 200 °C": "growth, off the film's composition; the co-reactant by itself, from the clean face, goes on depositing its own metal", "225 °C": "the cycles deposit an excess of the co-reactant's metal, off the film's composition, with solid Al2O3 favoured; the co-reactant by itself, from the clean face, goes on depositing its own metal", "250 to 275 °C": "the cycles deposit an excess of the co-reactant's metal, with solid Al2O3 favoured; the co-reactant by itself, from the clean face, goes on depositing its own metal", "300 to 650 °C": "no growth of Al3Ta, with solid Al2O3 favoured; the co-reactant by itself, from the clean face, goes on depositing its own metal"}}, "one_simulated_cycle": {"about": "Cycle 55 of rev-vdW-DF2's simulation at 125 °C, on each nm². Only the largest amounts are given.", "doses": [{"dose": "Ta(CH3O)5", "gases_given_off_less_taken_up": {"H2(g)": 2.1, "[Ta(CH3O)5]2(g)": -0.4, "AlH2(CH3O)(g)": 0.36, "AlH3(g)": 0.27, "Ta(CH3O)5(g)": 0.22}, "left_after_its_purge": {"Al*": 17, "H*": 11, "AlH2(CH3O)*": 3.4, "Ta(CH3O)4*": 1.8, "AlH3*": 0.61, "Ta(CH3O)*": 0.085}, "change_in_solids": {"Al(s)": -1.2, "Al3Ta(s)": 0.52}}, {"dose": "AlH3(N(CH3)3)", "gases_given_off_less_taken_up": {"N(CH3)3(g)": 13, "AlH3(N(CH3)3)(g)": -13, "H2(g)": 6.2, "AlH3(g)": 5.1, "AlH2(CH3O)(g)": 2.3, "Ta(CH3O)5(g)": 0.041}, "left_after_its_purge": {"Al*": 17, "H*": 11, "AlH3*": 4.2, "Ta(CH3O)4*": 1.8, "AlH2(CH3O)*": 0.88}, "change_in_solids": {"Al(s)": 4.2}}]}, "simulated_window_up_to_400_°C": {"rev-vdW-DF2": "none", "r²SCAN+rVV10": "none", "optB88-vdW": "none", "RPBE": "none", "agreement": "No functional has one.", "rev-vdW-DF2, if every adsorbate crowds every other": "none"}}